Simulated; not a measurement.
{"formula": "NiSb3", "space_group": "Im-3", "property": "surface energy and work function", "of": {"face": "(1 1 0)", "terminations": ["half a plane of Sb, with 2 Sb at 0.13 Å beneath it as cut", "half a plane of Sb, with 2 Sb at 1.03 Å beneath it as cut"]}, "method": {"name": "r²SCAN on a slab", "program": "dft", "known_error": "In our r²SCAN tests, work functions were 0.2 eV too low on average and up to 0.7 (37 faces of 16 crystals), and five elements' mean surface energies within 21% of measurement; compounds' are untested."}, "notes": ["The slab has no spin, so any moment that Ni would take up at the face is left out.", "The surface stress is rough: in our test on one face of a metal, it went from 0.8 to 1.9 N/m with the mesh and the thickness.", "The cut leaves half of one plane on each side, and a face that ends in a whole plane can have very different values.", "The slab's two sides differ, so its energy and stress are their means, and any pair of numbers is in the order of the terminations.", "The slab is bare and stoichiometric. A learned potential (PET-OMat) chose its cut and starting positions, from which r²SCAN relaxed it, with its middle held. A reconstruction may have been missed, and no other thickness was tried.", "The values leave out spin–orbit coupling."], "values": {"mean_surface_energy_J_per_m2": 0.59, "work_function_eV": [4.54, 4.53], "mean_tensile_surface_stress_averaged_over_directions_N_per_m": 0.9, "outer_atoms_move_out_from_slab_middle_A": [{"Sb": -0.2}, {"Sb": -0.15}]}, "structure": {"cell": {"a": 9.187}, "sites": [["Ni", "8c", 0.25, 0.25, 0.25], ["Sb", "24g", 0, 0.1585, 0.3373]], "relaxed_in": "r²SCAN", "starting_structure": "a calculated one from the Materials Project", "slab": {"atoms": 64, "thickness_A": 13.0, "surface_cell": {"a": 7.96, "b": 15.23, "gamma": 100.0}}}, "ground_state": {"method": "r²SCAN", "program": "dft", "energy_above_hull_meV_per_atom": 15, "magnetic_order": "none"}, "notes_on_the_results": {"notes": ["The cut breaks 8.4 Ni–Sb (2.57 Å) and 1.7 Sb–Sb (2.91 to 2.99 Å) bonds per nm², for the two new faces together.", "Another cut of this face gives 0.56 J/m², as the mean of its two sides."]}, "run_times": {"this_property": ["The learned potential PET-OMat, first guess at the structure, which DFT may not use (16 atoms): 11 s on 4 vCPUs (AMD EPYC).", "The learned potential PET-OMat, screening and relaxations of candidate slabs, 3 runs (at most 112 atoms): from 1.9 min (1 face) to 3.7 min (8 faces) on 16 vCPUs (AMD EPYC), summing to 7.7 min.", "r²SCAN relaxation in a fixed cell, 6 runs (cell with vacuum): from 60 s (32 atoms, 25 k-points, 5 steps) to 5.3 min (64 atoms, 15 k-points, 8 steps) on 16 vCPUs (AMD EPYC), summing to 16 min.", "r²SCAN single point, 10 runs: from 58 s (32 atoms, 49 k-points, cell with vacuum) to 3.1 min (48 atoms, 35 k-points, cell with vacuum) on 16 vCPUs, summing to 19 min.", "Together these used 11 vCPU-hours.", "These runs were for 6 cuts of its faces together."]}}